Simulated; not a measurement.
{"formula": "Ce3Ru4Al12", "space_group": "P6_3/mmc", "property": "relaxed structure and formation energy", "method": {"name": "r²SCAN", "program": "dft", "known_error": "On alloys and other crystals with few anions or none in our tests, it missed measured formation enthalpies by 0.05 eV per atom and volumes by 1.5% on average. Its competing phases and elements may have used any of our builds. Put on one zero, their energies agreed within 0.13 meV per atom in nine of ten, but about one magnetic run in fifty ended in another state."}, "notes": ["A learned potential took the relaxation's first steps, and DFT finished it. No distortion of lower symmetry was looked for, except any that an order of spins or orbitals brings, so the crystal may be unstable against one.", "The hull is built from a list of measured and predicted phases of these elements, in the same method. Most of those were relaxed by a learned potential and then loosely by DFT, which in a few left the potential's cell as it was.", "In our tests the cohesive energies of 22 transition metals missed by 0.4 eV per atom on average, and a compound carries its elements' errors in proportion.", "The states at the Fermi level are averaged over about 0.1 eV.", "A label such as Ru1 counts that element's sites, in the structure's order.", "The formation energy is relative to fcc Ce, hcp Ru and fcc Al.", "Our list of phases has no other structure of this formula, so none was compared.", "r²SCAN leaves the 4f electron of trivalent Ce at the Fermi level, which can make an insulator a metal. A partly filled 4f shell has several states in r²SCAN, and a calculation can end in one that is up to 0.1 eV per atom above the lowest.", "r²SCAN can give a metal moments that are too large, or that the real one lacks, and can choose the wrong order.", "The moment on Ce is the spin alone, without the orbital moment, which opposes the spin and is usually larger."], "structure": {"cell": {"a": 8.858, "c": 9.534}, "sites": [["Ce", "6h", 0.1935, 0.387, 0.25], ["Ru", "2a", 0, 0, 0], ["Ru", "6g", 0.5, 0, 0], ["Al", "2b", 0, 0, 0.25], ["Al", "4f", "1/3", "2/3", 0.0028], ["Al", "6h", 0.5618, 0.1236, 0.25], ["Al", "12k", 0.162, 0.324, 0.5777]], "relaxed_in": "r²SCAN", "before_relaxation": {"source": "a measured one from the Crystallography Open Database", "space_group": "P6_3/mmc", "cell": {"a": 8.865, "c": 9.57}, "sites": [["Ce", "6h", 0.1923, 0.3846, 0.25], ["Ru", "2a", 0, 0, 0], ["Ru", "6g", 0.5, 0, 0], ["Al", "2b", 0, 0, 0.25], ["Al", "4f", "1/3", "2/3", 0.0127], ["Al", "6h", 0.5618, 0.1236, 0.25], ["Al", "12k", 0.1626, 0.3252, 0.576]]}}, "values": {"formation_energy_eV_per_atom": -0.689, "energy_above_hull_meV_per_atom": 0, "cohesive_energy_eV_per_atom": 4.91, "band_gap_eV": 0.0, "states_at_fermi_level_per_eV_per_atom": 0.43, "unenhanced_sommerfeld_coefficient_mJ_per_K2_per_mol_of_atoms": 1.01, "density_g_per_cm3": 5.89, "volume_Å3_per_atom": 17.05, "magnetic_order": "antiferromagnetic", "kind_of_order_is_decided_in_this_method": true, "net_moment_μB_per_formula_unit": 0.0, "dimensions_of_bonding": 3, "is_polar": false, "nearest_neighbours_Å": {"Ru–Al": 2.38, "Ce–Al": 2.97}, "neighbours": {"Ce": "11 Al at 2.97 to 3.21 Å, 4 Ru at 3.37 Å and 2 Ce at 3.72 Å", "Ru1": "8 Al (2 at 2.38 and 6 at 2.59 Å) [cube]", "Ru2": "8 Al (2 at 2.56, 2 at 2.57 and 4 at 2.70 Å) and 4 Ce at 3.37 Å [icosahedron]", "Al1": "2 Ru at 2.38 Å (180° apart), 3 Ce at 2.97 Å and 6 Al at 2.98 Å", "Al2": "3 Ru at 2.56 Å, 6 Al (3 at 2.74 and 3 at 2.90 Å) and 3 Ce at 3.19 Å [icosahedron]", "Al3": "2 Ru at 2.57 Å, 8 Al (2 at 2.79, 4 at 2.82 and 2 at 2.90 Å) and 2 Ce at 3.06 Å [icosahedron]", "Al4": "3 Ru (1 at 2.59 and 2 at 2.70 Å), 7 Al at 2.74 to 3.29 Å and 3 Ce (1 at 3.16 and 2 at 3.21 Å)"}, "lowest_mixture_of_other_formulas": [{"formula": "RuAl2", "space_group": "Fddd", "share_of_atoms": 0.474, "formation_energy_eV_per_atom": -0.769, "structure_is_from": "the Materials Project"}, {"formula": "CeAl2", "space_group": "Fd-3m", "share_of_atoms": 0.316, "formation_energy_eV_per_atom": -0.521, "structure_is_from": "the Materials Project"}, {"formula": "CeRuAl2", "space_group": "Cmcm", "share_of_atoms": 0.21, "formation_energy_eV_per_atom": -0.675, "structure_is_from": "Alexandria"}], "energy_above_that_mixture_meV_per_atom": -18}, "measured": ["Measured at an unlisted temperature: a = 8.865 Å and c = 9.570 Å (Journal of Alloys and Compounds 367, 149, 2004; COD 1532771). The relaxed volume is 0.5% smaller. In the measured cell, the relaxed fractional coordinates put every atom within 0.10 Å of its measured place.", "Measured: volume 17.14 Å³/atom (diffraction)."], "notes_on_the_results": {"notes": ["The relaxed crystal is itself among the listed phases, one from the Materials Project, and the Materials Project or the COD lists a sample in its space group."]}, "run_times": {"relaxation_and_ground_state": ["The learned potential PET-MAD, first guess at the structure, which DFT may not use (38 atoms): 16 s on 4 vCPUs (AMD EPYC).", "r²SCAN single point, 18 runs: from 11 s (38 atoms, 100 k-points, light settings) to 3.2 min (76 atoms, 72 k-points, spin-polarised, light settings) on 16 vCPUs (AMD EPYC), summing to 23 min.", "r²SCAN relaxation (38 atoms, 100 k-points, spin-polarised, 4 steps): 44 s on 16 vCPUs (AMD EPYC).", "r²SCAN single point with band energies (38 atoms, 6×6×6 k-mesh, bands at 58 k-points, spin-polarised): 2.3 min on 16 vCPUs (AMD EPYC).", "Together these used 7.1 vCPU-hours."]}}